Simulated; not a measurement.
{"property": "core-level binding energies and their shifts (XPS)", "surface": "Ir(111), with a quarter layer of O in fcc hollows (2×2)", "species": "SiH4 (silane), after a reaction on the surface. It is split into SiH2 (bonded to the surface's Ir and O) and 2 × H (bonded to the surface's Ir). Within the adsorbate 2 Si–H bonds opened. Within the slab 1 Ir–O bond opened.", "structure_from": "r²SCAN+rVV10 in our DFT code relaxed it, after a search with a learned potential. That search was for the whole adsorbate and met this product on the way, so other products may lie lower, and the barrier to it wasn't calculated. In that functional it lies at -2.61 eV from the clean slab and the free adsorbate.", "series": ["Core levels of the products of the adsorption of the hydrides of Si, P, S and Cl on Ir(111), with a quarter layer of O in fcc hollows (2×2), changing the element", "Core levels of the products of the adsorption of the chlorosilanes on Ir(111), with a quarter layer of O in fcc hollows (2×2), changing the number of Cl", "Core levels of the products of the adsorption of the methylsilanes on Ir(111), with a quarter layer of O in fcc hollows (2×2), changing the number of methyl groups", "Core levels of the products of the adsorption of the dimethylaminosilanes on Ir(111), with a quarter layer of O in fcc hollows (2×2), changing the number of amino groups", "Core levels of the products of the adsorption of SiHx on Ir(111), with a quarter layer of O in fcc hollows (2×2), changing the number of H", "Core levels of the products of the adsorption of the compounds SiX4 on Ir(111), with a quarter layer of O in fcc hollows (2×2), changing the ligands", "Core levels of the products of the adsorption of the compounds MH4 on Ir(111), with a quarter layer of O in fcc hollows (2×2), changing the central atom M", "Core levels of the products of the adsorption of SiH4 on metals with adsorbed O, changing the metal, with its usual cover of O"], "slab": "The slab was cut from the bulk crystal, with 4 atomic layers. The lowest 2 are held at the bulk's places. Here its cell has 64 Ir, 4 O, Si and 4 H in all, on 1.02 nm², which makes 0.98 of the added species per nm².", "definition": "A binding energy is the energy that takes one electron out of that atom's core shell, with the other electrons relaxed and the nuclei held, as in the main line of an X-ray photoelectron spectrum (XPS). It counts from the Fermi level. For a shift from a gas, the clean face's work function is added. A shift is this line less the other, so that a positive one is a higher binding energy. Its initial-state part is the change in the depth of the shell's Kohn–Sham level without a hole, and its final-state part is the rest, which is negative where the hole is better screened. Satellites, multiplets and vibrations are left out.", "method": "Plane-wave PAW DFT in VASP 6.6.1, in r²SCAN, RPBE and PBEsol, all on that one structure, with a cutoff of 450 eV, real-space projectors, Gaussian smearing of 0.15 eV, a shifted 3×3 mesh, and the Coulomb kernel cut off across the vacuum. The PAW files are Ir, O, Si_GW and H. Each energy is the difference of two self-consistent total energies, with and without the hole (ΔSCF). The hole is spherical and has no spin, and the rest of the core is frozen. The runs have no spin. The electron goes to the Fermi level. Our own classical correction, for a charge and its mirror image with the calculated dipole, takes out the repulsion of the hole's periodic images. Charges are Bader's, from critic2, and count the hole's own. They're only a rough guide to a shift, since a hole makes its atom's basin swell, and the border between two atoms of one element moves easily. So a species' gain of Bader electrons overstates what the hole draws from the slab, most of all where its atom is bonded to the surface. A bond here is a distance within about 0.4 Å of the sum of two covalent radii. For H that is 0.3 Å, so a line's fragment may be named without an H that bridges to the surface.", "scale": "The calculation gives only differences, so each functional is made to match one measured line of each element, which no shift depends on: Si 2p3/2 at 107.1 eV in SiH4 gas (our estimate from the 107.3 eV that Ozaki et al., 2016 give for Si 2p, which we take for the doublet's centre); Ir 4f7/2 at 60.8 eV from the Fermi level in iridium (as given by the X-Ray Data Booklet); O 1s at 539.9 eV in H2O gas (as given by Ozaki et al., 2016).", "known_errors": "Our lab check was on faces of metals, clean and with atoms or small molecules. r²SCAN missed 19 measured shifts of the substrate's own top atoms by 0.07 eV on average, or 20% of their mean size (RPBE by 0.06 eV and PBEsol by 0.06 eV), and by 0.1 at most, and had the right sign in 15 of the 15 of 0.2 eV or more. It missed 34 binding energies by 0.20 eV on average, or 0.05% (RPBE by 0.26 eV and PBEsol by 0.27 eV), and by 0.7 at most. In a change of those from one species or surface to another it missed by 0.29 eV, or 23% of the changes' mean size. That met our own marks. It had no case like this one, with such a species on this sort of substrate, so these values' errors may be larger. On the molecules by which we chose the PAW files, r²SCAN's shifts differed on average from those of all-electron PySCF, whose whole core relaxes, by 0.18 eV for Si (7%; 6 molecules; 0.11 eV in the final-state part alone) and 0.03 eV for O (2%; 8 molecules; 0.05 eV in the final-state part alone). No all-electron calculation has tested the frozen core of Ir. In tests on Al, Cu or Ru, a line moved by 0.02 eV on average and 0.07 at most with the holes twice as far apart, at the same coverage (6 holes, in PBEsol); by 0.01 eV on average and 0.02 at most with a finer k-mesh (6 holes, in PBEsol); by 0.04 eV on average and 0.14 at most with a cutoff of 600 eV and exact projectors (6 holes, in r²SCAN). At the top of a tall species the holes' distance moved one by 0.11 eV. No thicker slab of a metal was tested. No shift of a surface species from a free molecule was checked against measurements, and such a one also has the error of the face's vacuum level. The lines are for this coverage, and include the field of the species in the other cells. In three PBEsol tests outside metals, a quarter of the coverage moved a line by 0.14 to 0.37 eV, or 14 to 27% of the species' change to the vacuum level. A line also depends on its structure: bonds 0.02 Å shorter moved one molecule's Hf 4f by 0.22 eV.", "substrate": {"about": "Its own lines are of a hole in a supercell of 64 atoms of the bulk crystal, at the slab's calculated lattice. The scales' crystals have lattices of their own, so even a pure metal's line can differ a little from the one that sets its scale.", "binding_energy_eV": {"Ir 4f7/2": {"r²SCAN": 60.81, "RPBE": 60.81, "PBEsol": 60.81}}, "clean_face's_work_function_eV": {"r²SCAN": 5.71, "RPBE": 5.47, "PBEsol": 5.73}, "work_function_with_the_species_in_r²SCAN_eV": 5.5}, "lines": [{"line": "Si 2p3/2", "atom": "Si1", "which_is": "Si in SiH2, bonded to 2 H, and to O and Ir of the surface", "atoms_like_it_with_itself": 1, "bond_lengths_ang": {"H": [1.48, 1.48], "surface O": [1.68], "surface Ir": [2.38]}, "height_over_the_clean_face's_outermost_heavy_atom_ang": 1.0, "binding_energy_eV": {"r²SCAN": 100.03, "RPBE": 100.07, "PBEsol": 100.04}, "shifts": [{"from": "free SiH4's Si bonded to 4 H", "eV": {"r²SCAN": -1.36, "RPBE": -1.56, "PBEsol": -1.33}, "initial-state_part_in_r²SCAN_eV": 1.66, "final-state_part_in_r²SCAN_eV": -3.02}], "in_r²SCAN": {"bader_charge_without_and_with_the_hole_e": [2.62, 1.74], "species'_gain_of_bader_electrons_with_the_hole": 1.2, "correction_for_the_hole's_images_already_included_eV": -0.03}}, {"line": "Ir 4f7/2", "atom": "Ir2", "which_is": "surface Ir bonded to H and 9 Ir, and to Si of the species", "atoms_like_it_with_itself": 1, "bond_lengths_ang": {"H": [1.6], "Ir": "2.72 to 2.83", "species Si": [2.38]}, "height_over_the_clean_face's_outermost_heavy_atom_ang": -1.1, "binding_energy_eV": {"r²SCAN": 60.72, "RPBE": 60.71, "PBEsol": 60.67}, "shifts": [{"from": "the substrate's own line", "eV": {"r²SCAN": -0.09, "RPBE": -0.1, "PBEsol": -0.14}, "initial-state_part_in_r²SCAN_eV": -0.43, "final-state_part_in_r²SCAN_eV": 0.34}], "in_r²SCAN": {"bader_charge_without_and_with_the_hole_e": [-0.49, -0.61], "correction_for_the_hole's_images_already_included_eV": 0.0}}, {"line": "O 1s", "atom": "O3", "which_is": "surface O bonded to 2 Ir, and to Si of the species", "atoms_like_it_with_itself": 1, "bond_lengths_ang": {"Ir": [2.16, 2.22], "species Si": [1.68]}, "height_over_the_clean_face's_outermost_heavy_atom_ang": 0.5, "binding_energy_eV": {"r²SCAN": 529.85, "RPBE": 529.93, "PBEsol": 530.11}, "in_r²SCAN": {"bader_charge_without_and_with_the_hole_e": [-1.23, -0.85], "correction_for_the_hole's_images_already_included_eV": -0.01}}, {"line": "Ir 4f7/2", "atom": "Ir4", "which_is": "surface Ir bonded to H, O and 9 Ir", "atoms_like_it_with_itself": 2, "bond_lengths_ang": {"H": [1.87], "O": [2.05], "Ir": "2.66 to 2.79"}, "height_over_the_clean_face's_outermost_heavy_atom_ang": -1.2, "binding_energy_eV": {"r²SCAN": 60.62, "RPBE": 60.63, "PBEsol": 60.63}, "shifts": [{"from": "the substrate's own line", "eV": {"r²SCAN": -0.19, "RPBE": -0.18, "PBEsol": -0.17}, "initial-state_part_in_r²SCAN_eV": -0.22, "final-state_part_in_r²SCAN_eV": 0.03}], "in_r²SCAN": {"bader_charge_without_and_with_the_hole_e": [0.24, 0.08], "correction_for_the_hole's_images_already_included_eV": 0.0}}, {"line": "Ir 4f7/2", "atom": "Ir5", "which_is": "surface Ir bonded to H and 9 Ir", "atoms_like_it_with_itself": 1, "bond_lengths_ang": {"H": [1.85], "Ir": "2.67 to 2.78"}, "height_over_the_clean_face's_outermost_heavy_atom_ang": -1.2, "binding_energy_eV": {"r²SCAN": 60.13, "RPBE": 60.16, "PBEsol": 60.17}, "shifts": [{"from": "the substrate's own line", "eV": {"r²SCAN": -0.67, "RPBE": -0.65, "PBEsol": -0.64}, "initial-state_part_in_r²SCAN_eV": -0.69, "final-state_part_in_r²SCAN_eV": 0.02}], "in_r²SCAN": {"bader_charge_without_and_with_the_hole_e": [-0.02, -0.18], "correction_for_the_hole's_images_already_included_eV": 0.0}}], "agreement_of_the_functionals": {"shifts_whose_sign_they_agree_on": 3, "shifts_whose_sign_they_disagree_on": 0, "other_shifts_within_0.1_eV_of_zero_in_one_or_more": 1, "their_mean_span": "0.08 eV, or 14% of the shifts' mean size"}, "clean_face's_top_atoms'_binding_energies_in_r²SCAN_eV": ["O bonded to 3 Ir, 0.0 Å deep: 530.22", "Ir bonded to O and 9 Ir, 1.2 Å deep: 60.71", "Ir bonded to 9 Ir, 1.3 Å deep: 60.08", "Ir bonded to 12 Ir, 3.4 Å deep: 60.88"], "structure": {"about": "In Å, with z along the outward normal. The atoms with lines are numbered, and the rest of the species and the slab's nearest atoms follow.", "cell_ang": [[10.844, 0.0, 0.0], [-5.422, 9.391, 0.0], [0.0, 0.0, 20.0]], "atoms": ["Si1 0.00 0.00 0.00", "Ir2 0.96 -0.50 -2.12", "O3 -1.39 0.77 -0.54", "Ir4 0.97 4.20 -2.19", "Ir5 3.61 -5.19 -2.27", "H -0.38 -1.19 0.81", "H 0.78 0.96 0.83", "H 1.65 -0.89 -0.72", "H 4.96 -5.93 -1.24", "O 0.94 5.83 -0.96", "Ir -1.79 -0.48 -2.26", "Ir -0.43 1.84 -2.23", "Ir 2.30 1.90 -2.23", "Ir 2.35 -2.83 -2.23", "Ir 3.64 4.22 -2.29", "Ir 3.65 -6.73 -4.46", "Ir 0.91 2.65 -4.39", "Ir 2.21 -7.49 -2.33", "Ir 2.29 -4.38 -4.48", "Ir 0.92 -5.21 -2.23", "Ir 4.99 -4.39 -4.46", "Ir 3.68 -0.51 -2.22", "Ir -0.47 -2.84 -2.22", "Ir 2.28 5.01 -4.47", "Ir 4.97 -2.79 -2.21", "Ir 2.32 6.60 -2.22", "Ir 0.93 -2.03 -4.46", "Ir 2.28 0.31 -4.46", "Ir -0.41 0.30 -4.46", "O 0.94 -3.62 -0.97", "O 3.67 1.08 -0.96"]}, "run_times": ["the ground state of a slab in VASP, in PBEsol and then RPBE and then r²SCAN (73 atoms): 1,494 s on 16 vCPUs (AMD EPYC).", "a core hole of a slab in VASP, in PBEsol and then RPBE and then r²SCAN, 5 runs (73 atoms): 1,381 to 2,026 s each on 16 vCPUs (AMD EPYC, Intel Xeon)."]}